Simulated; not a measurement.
{"formula": "Ba3Mg8Zn3", "space_group": "Immm", "property": "relaxed structure and formation energy", "method": {"name": "r²SCAN", "program": "dft", "known_error": "On alloys and other crystals with few anions or none in our tests, it missed measured formation enthalpies by 0.05 eV per atom and volumes by 1.5% on average. Its competing phases and elements may have used any of our builds. Put on one zero, their energies agreed within 0.13 meV per atom in nine of ten, but about one magnetic run in fifty ended in another state."}, "notes": ["A learned potential took the relaxation's first steps, and DFT finished it. No distortion of lower symmetry was looked for, except any that an order of spins or orbitals brings, so the crystal may be unstable against one.", "The hull is built from a list of measured and predicted phases of these elements, in the same method. Most of those were relaxed by a learned potential and then loosely by DFT, which in a few left the potential's cell as it was.", "The states at the Fermi level are averaged over about 0.1 eV.", "A label such as Ba1 counts that element's sites, in the structure's order.", "The formation energy is relative to bcc Ba, hcp Mg and hcp Zn.", "Our list of phases has no other structure of this formula, so none was compared."], "values": {"formation_energy_eV_per_atom": -0.057, "energy_above_hull_meV_per_atom": 76, "cohesive_energy_eV_per_atom": 1.79, "band_gap_eV": 0.0, "states_at_fermi_level_per_eV_per_atom": 0.59, "unenhanced_sommerfeld_coefficient_mJ_per_K2_per_mol_of_atoms": 1.4, "density_g_per_cm3": 3.27, "volume_Å3_per_atom": 29.12, "magnetic_order": "none", "dimensions_of_bonding": 3, "is_polar": false, "nearest_neighbours_Å": {"Mg–Zn": 2.79, "Ba–Zn": 3.53, "Ba–Mg": 3.59}, "neighbours": {"Ba1": "12 Mg (4 at 3.63 and 8 at 4.03 Å), 4 Zn at 3.82 Å and 2 Ba at 4.69 Å", "Ba2": "4 Zn (2 at 3.53 and 2 at 3.75 Å), 10 Mg (4 at 3.59, 4 at 3.72 and 2 at 3.87 Å) and 1 Ba at 4.69 Å [2 more Mg at 4.62 Å]", "Mg1": "3 Zn (1 at 2.79 and 2 at 2.92 Å), 4 Mg (1 at 2.95, 2 at 3.11 and 1 at 3.18 Å) and 3 Ba (2 at 3.59 and 1 at 3.63 Å)", "Mg2": "1 Zn at 2.82 Å, 6 Mg (3 at 3.11 to 3.18 and 3 at 3.64 to 3.79 Å) and 5 Ba (2 at 3.72, 1 at 3.87 and 2 at 4.03 Å)", "Zn1": "4 Mg at 2.79 Å and 4 Ba at 3.53 Å", "Zn2": "6 Mg (2 at 2.82 and 4 at 2.92 Å), 2 Zn at 3.73 Å and 4 Ba (2 at 3.75 and 2 at 3.82 Å)"}, "lowest_mixture_of_other_formulas": [{"formula": "BaMg2", "space_group": "P6_3/mmc", "share_of_atoms": 0.462, "formation_energy_eV_per_atom": -0.097, "structure_is_from": "the Materials Project"}, {"formula": "BaMg9Zn2", "space_group": "I4_1/amd", "share_of_atoms": 0.352, "formation_energy_eV_per_atom": -0.113, "structure_is_from": "Alexandria"}, {"formula": "BaZn5", "space_group": "Cmcm", "share_of_atoms": 0.187, "formation_energy_eV_per_atom": -0.26, "structure_is_from": "the Materials Project"}], "energy_above_that_mixture_meV_per_atom": 76}, "structure": {"cell": {"a": 4.968, "b": 11.386, "c": 14.413}, "sites": [["Ba", "2a", 0, 0, 0], ["Ba", "4i", 0, 0, 0.3257], ["Mg", "8l", 0, 0.2915, 0.1023], ["Mg", "8l", 0, 0.34, 0.3194], ["Zn", "2d", 0.5, 0, 0.5], ["Zn", "4h", 0, 0.2446, 0.5]], "relaxed_in": "r²SCAN", "before_relaxation": {"source": "a calculated one from the Alexandria database", "space_group": "Immm", "cell": {"a": 5.042, "b": 11.194, "c": 14.448}, "sites": [["Ba", "2a", 0, 0, 0], ["Ba", "4i", 0, 0, 0.3252], ["Mg", "8l", 0, 0.2895, 0.1054], ["Mg", "8l", 0, 0.3457, 0.3196], ["Zn", "2d", 0.5, 0, 0.5], ["Zn", "4h", 0, 0.2434, 0.5]]}}, "notes_on_the_results": {"notes": ["No moments survive from a start with parallel spins. The first, coarse run had moments, which died in the relaxation."]}, "run_times": {"relaxation_and_ground_state": ["The learned potential PET-MAD, first guess at the structure, which DFT may not use (14 atoms): 14 s on 4 vCPUs (AMD EPYC).", "r²SCAN single point, 2 runs (14 atoms): 20 s (81 k-points, light settings) and 46 s (24 k-points, spin-polarised) on 4 vCPUs (Intel Xeon).", "r²SCAN single point, 2 runs (14 atoms): 16 s (288 k-points) and 20 s (81 k-points, spin-polarised, light settings) on 16 vCPUs (Intel Xeon).", "r²SCAN relaxation (14 atoms, 96 k-points, spin-polarised, 4 steps): 18 s on 16 vCPUs (AMD EPYC).", "r²SCAN single point with band energies (14 atoms, 135 k-points, bands at 114 k-points): 14 s on 16 vCPUs (AMD EPYC).", "Together these used 23 vCPU-minutes."]}}